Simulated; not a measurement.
{"formula": "Ca3Ni4Al2", "space_group": "C2/m", "property": "Bader charges", "method": {"name": "r²SCAN, with Bader's analysis of the density", "program": "our DFT code", "known_error": "In our tests on over 100 crystals, our DFT code's and VASP's mean charges of an element differed by 0.01 e in the median, and by about 0.3 e at most, in perchlorates, where our DFT code's match a calculation with all the electrons."}, "notes": ["Sites are numbered by element in the order of the structure's list, and are given only where an element's atoms differ by 0.05 e or more.", "A Bader charge is not an oxidation state: in a salt it's usually smaller, and in an alloy it also counts how the atoms share the space.", "Our own script averages the atoms' charges, and gives any maximum of the density on a bond between two like atoms of a non-metal or metalloid to those atoms.", "Electrons between the atoms, as in an electride, count as an atom's unless the density has a maximum there."], "structure": {"cell": {"a": 10.368, "b": 4.071, "c": 8.199, "beta": 101.96}, "sites": [["Ca", "2a", 0, 0, 0], ["Ca", "4i", 0.3766, 0, 0.6185], ["Ni", "4i", 0.09, 0, 0.6387], ["Ni", "4i", 0.2559, 0, 0.915], ["Al", "4i", 0.3209, 0, 0.2169]], "relaxed_in": "r²SCAN", "starting_structure": "a calculated one from the Open Quantum Materials Database"}, "values": {"mean_charges_e": {"Ca": 1.32, "Ni": -1.54, "Al": 1.09}, "charges_of_unlike_sites_e": {"Ca1": 1.37, "Ca2": 1.3}, "mean_basin_volumes_Å3": {"Ca": 14.7, "Ni": 24.2, "Al": 14.1}}, "ground_state": {"method": "r²SCAN", "program": "our DFT code", "energy_above_hull_meV_per_atom": 32, "magnetic_order": "none"}, "run_times": {"this_property": ["Our DFT code, r²SCAN single point with Bader charges (9 atoms, 576 k-points): 15 s on 16 vCPUs (AMD EPYC)."]}}